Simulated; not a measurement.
{"formula": "La4CoAl", "space_group": "P2_1/m", "property": "magnetic ground state among collinear orders", "method": {"name": "r²SCAN", "program": "dft", "known_error": "On metals with no moment on V to Ni or in an f shell in our tests, it told rightly whether a magnet has a net moment or is an antiferromagnet in 4 of 7, gave moments to 7 of 18 that have no magnetic order, and made weak magnets' moments several times too large. Its competing phases and elements may have used any of our builds. Put on one zero, their energies agreed within 0.13 meV per atom in nine of ten, but about one magnetic run in fifty ended in another state."}, "notes": ["The moments are spins alone, and a site's is that within a sphere whose radius is about 0.4 of its atom's shortest bond.", "A label such as La2 counts that element's sites, in the structure's order.", "The polarisation is averaged over about 0.1 eV.", "r²SCAN puts the magnetic metals Cr, Fe and Co too low in energy beside many of their compounds, so one that has been made can seem unstable, most of all where that element is among its competing phases."], "caution": "Some of these results are doubtful; see the notes after them.", "structure": {"cell": {"a": 5.787, "b": 7.118, "c": 8.611, "beta": 102.73}, "sites": [["La", "2e", 0.0992, 0.25, 0.0372], ["La", "2e", 0.7882, 0.25, 0.6063], ["La", "4f", 0.3734, 0.5059, 0.7724], ["Co", "2e", 0.6618, 0.25, 0.9389], ["Al", "2e", 0.231, 0.25, 0.4173]], "relaxed_in": "r²SCAN", "starting_structure": "a calculated one from the Alexandria database"}, "values": {"magnetic_order": "ferromagnetic", "kind_of_order_is_decided_in_this_method": false, "net_moment_μB_per_formula_unit": 0.39, "magnetisation_T": 0.026, "site_moments_μB": {"La2": 0.05, "Al": -0.04}, "spin_polarisation_at_fermi_level_percent": 4, "list_of_orders": [{"order": "parallel spins", "energy_meV_per_magnetic_atom": 0}, {"order": "no moments", "energy_meV_per_magnetic_atom": 10.0}]}, "ground_state": {"method": "r²SCAN", "program": "dft", "energy_above_hull_meV_per_atom": 79}, "notes_on_the_results": {"notes": ["By their coarse meshes of k-points, the list's energies can be several meV off.", "The magnetic order is undecided, since a rougher run with opposed spins, which are slight within the atomic spheres, ended near or below parallel spins and wasn't followed up. The values are for the lowest of the other states. DFT often gives a metal weak moments that the real one lacks, so this one's may not be real.", "No state is clearly lower than this one, of those found from nine collinear starts. The list's distances and energies, per magnetic atom, are from rougher runs with fewer k-points, on the structure relaxed from parallel spins. With the two compared states relaxed and with the full k-points, the best other state lies 4.1 meV per magnetic atom higher. Most of the moment lies outside the spheres of the atoms that count as magnetic, so these energies aren't couplings between those atoms' spins. One rougher run, whose opposed spins are slight within the atomic spheres, ended 0.8 meV per magnetic atom below parallel spins, and isn't counted among the other states. So parallel spins may lead by less or not at all. The atoms that count as magnetic here are 1/4 of the La."]}}